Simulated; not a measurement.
{"formula": "SrZn2Sn2", "space_group": "I4/mmm", "property": "relaxed structure and formation energy", "method": {"name": "r²SCAN", "program": "dft", "known_error": "On alloys and other crystals with few anions or none in our tests, it missed measured formation enthalpies by 0.05 eV per atom and volumes by 1.5% on average. Its competing phases and elements may have used any of our builds. Put on one zero, their energies agreed within 0.13 meV per atom in nine of ten, but about one magnetic run in fifty ended in another state."}, "notes": ["A learned potential took the relaxation's first steps, and DFT finished it. No distortion of lower symmetry was looked for, except any that an order of spins or orbitals brings, so the crystal may be unstable against one.", "The values with spin–orbit coupling rest on a further run, with no atom moved. All the others leave it out.", "The hull is built from a list of measured and predicted phases of these elements, in the same method. Most of those were relaxed by a learned potential and then loosely by DFT, which in a few left the potential's cell as it was.", "The states at the Fermi level are averaged over about 0.1 eV.", "The formation energy is relative to fcc Sr (ferromagnetic in r²SCAN, unlike the real metal; the moments lower that metal by about 8 meV per Sr atom), hcp Zn and grey Sn.", "r²SCAN puts grey tin, the reference for Sn, about 0.1 eV per atom too far below white tin, the metal (against the real difference in Mehl et al., arXiv:2010.07168). So a metal's formation energy can be about 0.1 eV too high for each Sn atom, as our fit to measured intermetallics also finds, with a wide scatter. That changes its energy above the hull only where elemental Sn is a competing phase."], "values": {"formation_energy_eV_per_atom": -0.376, "energy_above_hull_meV_per_atom": 25, "cohesive_energy_eV_per_atom": 2.63, "band_gap_eV": 0.0, "states_at_fermi_level_per_eV_per_atom": 0.22, "unenhanced_sommerfeld_coefficient_mJ_per_K2_per_mol_of_atoms": 0.52, "density_g_per_cm3": 6.25, "volume_Å3_per_atom": 24.23, "magnetic_order": "none", "formation_energy_with_spin_orbit_eV_per_atom": -0.375, "band_gap_with_spin_orbit_eV": 0.0, "states_at_fermi_level_with_spin_orbit_per_eV_per_atom": 0.22, "dimensions_of_bonding": 3, "is_polar": false, "nearest_neighbours_Å": {"Zn–Zn": 2.42, "Zn–Sn": 2.83, "Sr–Zn": 3.47}, "neighbours": {"Sr": "8 Zn at 3.47 Å and 8 Sn at 3.67 Å", "Zn": "1 Zn at 2.42 Å, 4 Sn at 2.83 Å and 4 Sr at 3.47 Å", "Sn": "4 Zn at 2.83 Å, 4 Sn at 3.25 Å and 4 Sr at 3.67 Å [distorted cuboctahedron]"}, "lowest_mixture_of_other_formulas": [{"formula": "SrSn2", "space_group": "P6_3mc", "share_of_atoms": 0.506, "formation_energy_eV_per_atom": -0.604, "structure_is_by_analogy": true}, {"formula": "Sr4Zn51", "space_group": "R-3", "share_of_atoms": 0.431, "formation_energy_eV_per_atom": -0.219, "structure_is_from": "the Materials Project"}, {"formula": "Sn", "share_of_atoms": 0.063}], "energy_above_that_mixture_meV_per_atom": 24}, "structure": {"cell": {"a": 4.6, "c": 11.45}, "sites": [["Sr", "2a", 0, 0, 0], ["Zn", "4e", 0, 0, 0.3944], ["Sn", "4d", 0, 0.5, 0.25]], "relaxed_in": "r²SCAN", "before_relaxation": {"source": "a calculated one from the Alexandria database", "space_group": "I4/mmm", "cell": {"a": 4.688, "c": 11.398}, "sites": [["Sr", "2a", 0, 0, 0], ["Zn", "4e", 0, 0, 0.3927], ["Sn", "4d", 0, 0.5, 0.25]]}}, "notes_on_the_results": {"notes": ["The crystal lies 25 meV per atom above another structure of this formula, one from the Materials Project in space group P2_1/m. That structure has a formation energy of −0.401 eV per atom and 24.3 Å³ per atom, and is listed with 10 atoms in its primitive cell. On its own mesh of k-points, that structure's gap is zero in r²SCAN. The Materials Project or the COD lists a sample in that space group.", "No lower state came from starting with parallel spins.", "Its electrons could fill whole bands, but these overlap the next by at least 1.25 eV."]}, "run_times": {"relaxation_and_ground_state": ["The learned potential PET-MAD, first guess at the structure, which DFT may not use (5 atoms): 13 s on 4 vCPUs (AMD EPYC).", "r²SCAN single point, 5 runs (5 atoms): from 6 s (75 k-points, spin-polarised) to 10 s (256 k-points, spin-polarised, light settings) on 4 vCPUs, summing to 35 s.", "r²SCAN relaxation (5 atoms, 400 k-points, 7 steps): 18 s on 4 vCPUs (Intel Xeon).", "r²SCAN relaxation (5 atoms, 864 k-points, 5 steps): 5 s on 16 vCPUs (AMD EPYC).", "r²SCAN single point with band energies (5 atoms, 400 k-points, bands at 153 k-points): 20 s on 4 vCPUs (Intel Xeon).", "r²SCAN single point with density of states (5 atoms, 147 k-points, 1,176-point k-mesh for the density of states): 13 s on 4 vCPUs (Intel Xeon).", "r²SCAN+SOC single point with density of states (5 atoms, 147 k-points, 1,176-point k-mesh for the density of states): 6 s on 16 vCPUs (AMD EPYC).", "Together these used 9.5 vCPU-minutes."]}}